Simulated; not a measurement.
{"molecule": "ZnEt(tBu)", "what": "The cross section and rate for the ionisation of (tert-butyl)(ethyl)zinc by electrons, with its polarisability, in the gas", "formula": "C6H14Zn", "ligands": {"Et": "ethyl", "tBu": "tert-butyl"}, "about": "Each species is calculated as one molecule in vacuum, in its lowest form found. Molecules are chosen to fill series, and some have never been made.", "series": ["The ions of Zn(tBu)X, in the gas", "The ions of ZnEtX, in the gas", "The ions of ZnEt₂₋ₙ(tBu)ₙ, in the gas"], "method": {"structure": "The lowest form found of the neutral, a singlet, from starts that the learned potential OrbMol-v2 proposed. It was relaxed in ωB97X-D3(BJ), in PySCF.", "cross_section": "The binary-encounter-Bethe (BEB) model of Kim and Rudd (Phys. Rev. A 50, 3954), a formula with no fitted constant, on the binding and kinetic energies of Hartree–Fock orbitals from PySCF 2.15.1. Those are in def2-TZVP. The level with the largest share (100%) of the orbital that ωB97X-D3(BJ)'s ion lacks is moved to ωB97M-V's vertical ionisation energy, as is any that lies above that, and the others keep Hartree–Fock's energies, which are often too deep. The rates depend strongly on those levels, so they're rougher than the peak. It's the total over all the ions that a collision gives, but leaves out excitation followed by autoionisation. Orbitals of like energies are listed together. Atoms beyond Ne have that basis uncontracted, and SBKJC core potentials, after Huo and Kim (Chem. Phys. Lett. 319, 576). Ionisation from those cores is left out.", "on_G₀W₀'s_levels": "The same sum, on ωB97X-D3(BJ)'s orbitals in that basis, with their binding energies from PySCF's G₀W₀ (density-fitted, by analytic continuation), and with no level moved. Each estimates a band of the photoelectron spectrum, without spin–orbit coupling, though beyond about 20 eV a real band often breaks up into satellites. Levels that DFT puts deeper than 40 eV only keep DFT's energies, and are marked so. A level's make-up is Löwdin's, in the free atoms' orbitals.", "dipole_and_polarisability": "ωB97M-V without its VV10 term, in PySCF, with all electrons in x2c-TZVPPall and diffuse functions. The polarisability is the electronic part alone, from the dipole in small static fields."}, "checks_against_measurements": ["On 13 measured peak cross sections of main-group molecules (etchants, CO2 and halides of Si, Ga, Ge and Sn), BEB on Hartree–Fock's levels is off by a mean of 1.54 Å² (20.6%), and it misses the limits that were set beforehand (20% in values, 50% in their differences, and 85% of those with the right sign). Its mean signed error is -9.8%, and its largest is 3.71 Å². Its differences between related molecules are 38% off, and 10 of the 11 that are clearly not zero have the right sign. On those 13, BEB on G₀W₀'s levels is off by 22.7%, and misses the limits too. On 7 more (alcohols, oxides of nitrogen and C2H2), which are too few to judge, the two are off by 12.5% and 20.6%, or 16.1% and 19.5% with a rough value for SiMe4.", "The rates, and the cross sections away from the peak, aren't checked.", "On 240 measured photoelectron bands up to 20 eV, of 50 small closed-shell molecules with no metal (matched in order), G₀W₀ is off by a mean of 0.24 eV (1.6%) and at most 1.0 eV, which passes the limit of 3% that was set beforehand. On 58 measured first bands of closed shells, many with heavy atoms, G₀W₀ is off by a mean of 0.15 eV (1.3%) and at most 0.5 eV, which passes the limit of 3% that was set beforehand. Radicals' aren't checked.", "On 16 measured polarisabilities (of hydrides, halides, three metallocenes and OsO4), ωB97M-V is off by a mean of 0.31 Å³ (3.6%), which passes the limit of 6% that was set beforehand, as do its trends. It had no case like this one, so this counts as unchecked."], "vertical_ionisation_energy_eV": {"ωB97M-V": 8.18, "PBE0-D3(BJ)": 7.91, "r²SCAN-D4": 7.78, "B2GP-PLYP-D3(BJ)": 8.09}, "Hartree–Fock_orbitals_[binding_eV,kinetic_eV,electrons]": [[8.7, 33.8, 2, "moved to the ionisation energy"], [10.7, 32.3, 2], [12.3, 35.3, 4], [12.8, 28.7, 2], [13.4, 33.5, 2], [13.7, 28.1, 2], [14.2, 27.4, 4], [15.2, 27.5, 2], [15.8, 25.1, 2], [15.8, 27.3, 4], [16.5, 27.1, 2], [19.3, 97.1, 2], [20.8, 187.0, 2], [21.1, 295.4, 8], [22.3, 77.9, 2], [24.9, 35.2, 4], [27.0, 35.5, 2], [28.9, 34.9, 2], [105.6, 151.2, 6], [157.9, 79.3, 2], [304.9, 436.0, 12]], "BEB_cross_section_Å²": {"10 eV": 0.382, "12 eV": 0.934, "15 eV": 2.62, "20 eV": 6.85, "30 eV": 13.0, "50 eV": 18.2, "70 eV": 19.4, "100 eV": 18.9, "200 eV": 15.3, "500 eV": 9.21, "1000 eV": 5.7}, "its_peak": {"eV": 75, "Å²": 19.4}, "BEB_rate_coefficient_for_Maxwellian_electrons_m³_per_s": {"kT = 2 eV": {"value": 5.8e-16, "with_the_methods'_highest_and_lowest_ionisation_energies": [5.8e-16, 7e-16]}, "kT = 3 eV": {"value": 4.1e-15, "with_the_methods'_highest_and_lowest_ionisation_energies": [4.1e-15, 4.6e-15]}, "kT = 5 eV": {"value": 2.5e-14, "with_the_methods'_highest_and_lowest_ionisation_energies": [2.5e-14, 2.7e-14]}, "kT = 10 eV": {"value": 1.3e-13, "with_the_methods'_highest_and_lowest_ionisation_energies": [1.3e-13, 1.4e-13]}}, "on_G₀W₀'s_levels": {"G₀W₀_levels_[binding_eV,kinetic_eV,electrons,make-up]": [[8.3, 35.0, 2, "73% C 2p"], [10.3, 36.2, 2, "50% C 2p, 30% Zn 4s"], [11.5, 37.5, 4, "75% C 2p, 22% H 1s"], [12.2, 31.5, 2, "51% C 2p, 47% H 1s"], [12.6, 38.7, 2, "75% C 2p"], [13.0, 28.8, 2, "56% C 2p, 42% H 1s"], [13.4, 30.2, 4, "60% C 2p, 37% H 1s"], [14.2, 38.4, 2, "62% C 2p, 28% H 1s"], [14.7, 47.5, 2, "59% C 2p, 29% H 1s"], [14.8, 25.9, 2, "66% C 2p, 29% H 1s"], [14.8, 33.8, 2, "65% C 2p, 28% H 1s"], [15.2, 64.8, 2, "57% C 2p, 22% H 1s"], [16.1, 210.0, 2, "66% Zn 3d, 22% C 2p"], [16.4, 287.5, 8, "94% Zn 3d"], [17.9, 61.5, 2, "36% C 2p, 28% C 2s"], [19.8, 42.0, 2, "38% C 2s, 35% H 1s"], [22.0, 35.6, 4, "48% C 2s, 34% H 1s"], [23.6, 35.7, 2, "61% C 2s, 30% H 1s"], [24.8, 35.3, 2, "66% C 2s, 20% H 1s"], [90.0, 150.6, 6, "100% Zn 3p", "DFT's"], [137.3, 78.8, 2, "99% Zn 3s", "DFT's"], [279.1, 435.5, 12, "99% C 1s", "DFT's"]], "BEB_cross_section_Å²": {"10 eV": 0.323, "12 eV": 0.979, "15 eV": 3.14, "20 eV": 7.84, "30 eV": 14.6, "50 eV": 20.0, "70 eV": 21.2, "100 eV": 20.8, "200 eV": 16.8, "500 eV": 10.2, "1000 eV": 6.33}, "its_peak": {"eV": 75, "Å²": 21.3}, "BEB_rate_coefficient_for_Maxwellian_electrons_m³_per_s": {"kT = 2 eV": 6.2e-16, "kT = 3 eV": 4.6e-15, "kT = 5 eV": 2.9e-14, "kT = 10 eV": 1.5e-13}, "agreement": "Its first level, at 8.35 eV, is 2% above ωB97M-V's vertical ionisation energy. Its peak is 10% above that on Hartree–Fock's levels, and its rate at kT = 3 eV is 12% above theirs."}, "in_ωB97M-V": {"dipole_moment_D": 0.24, "mean_polarisability_Å³": 15.6}, "atoms_in_ωB97X-D3(BJ)_Å": "Zn 0.000 0.000 0.000; C 0.485 -2.503 1.486; C 0.246 -0.995 1.666; H -0.358 -2.995 0.973; H 0.619 -3.023 2.452; H 1.387 -2.708 0.886; H 1.090 -0.544 2.219; H -0.641 -0.829 2.304; C -0.006 0.070 -2.880; C -0.249 1.000 -1.681; C 0.745 2.171 -1.743; C -1.681 1.551 -1.754; H -0.707 -0.783 -2.895; H 1.018 -0.342 -2.887; H -0.141 0.617 -3.835; H 0.603 2.882 -0.912; H 0.619 2.743 -2.684; H 1.794 1.829 -1.712; H -1.837 2.116 -2.695; H -1.904 2.242 -0.923; H -2.438 0.748 -1.731", "run_times": ["ωB97X-D3(BJ) relaxations of a neutral species, with its vibrations, and its single points in four functionals and with spin–orbit coupling, and its ions at that structure, its Hartree–Fock orbitals and its dipole in small fields, in PySCF (21 atoms): 595 s on 8 vCPUs (AMD EPYC).", "ωB97X-D3(BJ) single points of a neutral and its cation, with the neutral's Hartree–Fock orbitals and G0W0 levels, in PySCF (21 atoms): 274 s on 8 vCPUs (AMD EPYC)."]}